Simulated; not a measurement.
{"fragment": "MoO", "formula": "MoO", "face": "tetragonal MoSi₂(110)", "about": "Part of a network of reactions for the thermal atomic layer deposition of MoSi2 on itself. The slab was cut from the crystal at rev-vdW-DF2's lattice (a = 3.215, c = 7.867 Å), and is 6.8 Å thick, with its lowest 50% of atoms held and Mo and Si outermost. In rev-vdW-DF2 its surface energy is 8% above that of the lowest face that was tried, (112), at chemical potentials midway between those of the film's equilibria with its two neighbouring solids. In rev-vdW-DF2's tests of this slab with Cl, CO and an adatom, a finer k-mesh than the energies' moved an energy of adsorption by up to 0.005 eV (0.2%), a wider cell (where the site was the same) by 0.007 eV (0.3%), and more held layers by 0.04 eV (2.1%), where the percentages are of those energies' mean size. The film is taken to be this form of the crystal, though it may grow in another, or be amorphous.", "method": "Plane-wave PAW DFT. rev-vdW-DF2 made the structures and vibrations, from starts that learned potentials proposed, and r²SCAN+rVV10, optB88-vdW and RPBE are single points on those structures. optB88-vdW is close kin to rev-vdW-DF2, so their agreement shows little, and RPBE has no dispersion, so it binds large fragments too weakly. A star marks what is adsorbed. Each fragment is alone in its cell on a clean face, where a film that grows is crowded and rough. Energies are electronic, with no zero-point energy unless they say so. The slab is Mo28Si56, with its lowest 42 atoms held, in a cell of 1.25 nm² by 22.5 Å, with a dipole correction. Its k-mesh is 2×2 shifted for structures and 3×3 for energies, which are extrapolated from a Gaussian smearing of 0.2 eV. Each energy had a search for lower electronic states. rev-vdW-DF2's also tested for a magnet, and the other methods have spin only where it found one. Free molecules and solids were relaxed in rev-vdW-DF2 too, in cells and meshes of their own, and each method has one cutoff for them and the slab. Atoms count as bonded within 1.22 times the sum of their covalent radii plus 0.1 Å, and hollows of different stacking aren't told apart. Wavenumbers are with the slab held still, so by the reduced mass the stretch of a bond to one of its atoms is too low, by up to about half where that atom is much the lighter.", "search": "The learned potential PET-MAD relaxed 40 starts, which were made by docking it at random sites. It then tried 16 changes to the lowest. Another learned potential relaxed 48 more starts. DFT relaxed 5 of the proposed structures.", "known_errors": ["Against 9 binding energies of H, O and small molecules on Ru, Rh and Ir, derived from measurements, the mean absolute error was 0.33 eV (29% of the mean size) in rev-vdW-DF2, 0.49 (43%) in r²SCAN+rVV10, 0.33 (29%) in optB88-vdW and 0.29 (25%) in RPBE. In rev-vdW-DF2, all of them were too strong. RPBE's error is mostly that of NH₃ and two alkanes, which it binds too weakly or not at all. In rev-vdW-DF2, 7 differences between them of over 0.2 eV (0.61 on average) were 25% off, and 100% had the right sign. So rev-vdW-DF2 missed our pass mark (0.2 eV and 25%, with differences under 50% off and 85% right in sign). Trends between faces are barely tested. No measured case had a halogen, a precursor or a large ligand, or was on Mo or a compound.", "In all 26 whole reactions that were checked against tabulated enthalpies (of metal halides, carbonyls and RuO₄), all four methods put the way from the gaseous precursor to the film too far uphill, by a mean 1.6 to 1.9 eV a molecule (47% to 57% of the mean size). Their spread doesn't show this error, and how it's shared among the steps is unknown.", "A random 75 early fragments were searched again, about three times as hard and from another seed. In rev-vdW-DF2 that found a state over 0.1 eV lower (3% of a mean formation energy) in 6 of them, by at most 0.8 eV. The larger ones among them had had about 50 to 65 starts on PET-MAD, where later ones have 112."], "formation_energy_eV": {"reaction": "Mo(solid) + H2O(g) → MoO* + H2(g)", "rev-vdW-DF2": 0.7, "r²SCAN+rVV10": 0.8, "optB88-vdW": 0.54, "RPBE": 0.93, "range": "0.39 eV, 53% of their mean size (0.26 eV without RPBE)", "signs": "agree"}, "in_rev-vdW-DF2": {"bonded": "Mo to 2 Mo and 2 Si; O to 1 Mo", "bonds_to_the_slab_Å": {"Mo1–Si(s)": [2.34, 2.35], "Mo1–Mo(s)": [2.86, 2.86], "O2–Mo(s)": [2.06]}, "own_bonds_Å": {"Mo1–O2": 1.82}, "bader_charge_e": -0.5, "bader_charges_e": {"Mo1": 0.45, "O2": -0.94}, "work_function_eV": {"clean": 4.45, "with_it": 4.39}, "d_band_centre_of_the_bonded_atoms_when_clean_eV": -0.11, "largest_move_of_a_slab_atom_Å": 0.25, "wavenumbers_cm-1": "112 127 184 224 388 678", "poses_and_their_eV_above_it_on_the_structures_mesh": [["Mo to 2 Mo and 2 Si; O to 1 Mo", 0.0], ["Mo to 2 Mo and 2 Si; O to 1 Mo", 0.05], ["Mo to 2 Mo and 2 Si; O to 1 Mo and 1 Si", 0.06], ["Mo to 1 Mo and 3 Si; O to 1 Mo and 1 Si", 0.28], ["Mo to 1 Mo and 3 Si", 0.52]], "structure_Å": "Mo1 0.00 0.00 1.77; O2 -1.71 -0.54 2.05; Si(s) -0.47 1.49 0.01; Si(s) 0.47 -1.44 -0.01; Mo(s) 2.06 0.74 -0.08; Mo(s) -2.14 -0.78 0.04"}, "run_times": ["a search for a fragment's poses with the learned potential PET-MAD (86 atoms): 141 s on 16 vCPUs (AMD EPYC).", "relaxations with a learned potential, and not DFT (86 atoms): 5 s on one shared H100.", "rev-vdW-DF2 relaxation of a slab, 6 runs (84 to 86 atoms): 23 to 247 s each on 16 vCPUs (AMD EPYC, Intel Xeon).", "rev-vdW-DF2 single point on a slab, with a search for lower electronic states, 3 runs (84 to 86 atoms): 35 to 324 s each on 16 vCPUs (AMD EPYC, Intel Xeon).", "r²SCAN+rVV10 single point on a slab, with a search for lower electronic states, 2 runs (84 to 86 atoms): 213 to 251 s each on 16 vCPUs (Intel Xeon).", "optB88-vdW single point on a slab, with a search for lower electronic states, 2 runs (84 to 86 atoms): 40 to 63 s each on 16 vCPUs (AMD EPYC, Intel Xeon).", "RPBE single point on a slab, with a search for lower electronic states, 2 runs (84 to 86 atoms): 40 to 101 s each on 16 vCPUs (AMD EPYC, Intel Xeon).", "rev-vdW-DF2 force constants of an adsorbate by finite differences in the DFT code (86 atoms): 164 s on 16 vCPUs (AMD EPYC)."]}